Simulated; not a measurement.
{"formula": "BaFe4Sb2O12", "space_group": "I4/m", "property": "Mössbauer parameters", "of": {"nucleus": "121Sb"}, "method": {"name": "r²SCAN", "program": "dft", "known_error": "In our tests its isomer shifts missed 16 measured ones by 0.5 mm/s on average, and its quadrupole couplings missed 83 measured ones of various elements, three of them Sb's, by 10% in the median."}, "notes": ["The parameters are for atoms at rest. Velocities are for the γ ray of 37.13 keV. They are calculated without the U, on the structure and in the magnetic order that r²SCAN+U gave. The coupling is eQVzz, for the ground level's tabulated quadrupole moment Q of −543 mb (Stone, IAEA, INDC(NDS)-0833, 2021).", "The hyperfine field rests on the calculated magnetic order, leaves out its orbital and dipolar parts, and isn't given as a value. At Sb in Pd₂MnSb it was 15% too large (Phys. Rev. C 13, OSTI 7362589).", "The isomer shift is against InSb, from the density at the nucleus by a straight line that is fitted to the measured shifts of 16 sites. In our tests that line put InSb itself at +0.47 mm/s, and not at zero. How well it ranks similar crystals hasn't been tested.", "Spin–orbit coupling is left out, which can move the gradients at and beside Sb. In our tests it moved some heavy elements' by next to nothing, and Bi's in Bi₂Se₃ by over half.", "The gradients are those of the magnetic state, whose order, uneven filling of the orbitals or slight distortion can give a site a gradient or an asymmetry that the structure's symmetry forbids.", "The remaining notes are on the crystal's structure and ground state.", "In our tests on oxides, the gap in r²SCAN with a U missed measured ones by 0.5 eV on average, and was about as often too wide as too narrow.", "r²SCAN+U can choose the wrong magnetic order, or give one to a crystal that really has none."], "structure": {"cell": {"a": 10.194, "c": 9.174}, "sites": [["Ba", "4e", 0, 0, 0.2219], ["Fe", "16i", 0.1482, 0.3374, 0.1657], ["Sb", "8h", 0.1684, 0.652, 0], ["O", "8h", 0.1535, 0.1965, 0], ["O", "8h", 0.1585, 0.4609, 0], ["O", "16i", 0.0427, 0.67, 0.165], ["O", "16i", 0.1523, 0.2011, 0.3371]], "relaxed_in": "r²SCAN+U (U = 2.5 eV on Fe)", "starting_structure": "a guess, made by putting other elements into another crystal's structure, and relaxing or resizing it with learned potentials"}, "values": {"sites": {"Sb": {"isomer_shift_mm_per_s": 7.8, "quadrupole_coupling_mm_per_s": -2.04, "Vzz_1e21_V_per_m2": 4.65, "asymmetry": 0.26, "Vzz_axis": "at right angles to c", "contact_hyperfine_field_T": null}}}, "ground_state": {"method": "r²SCAN+U", "program": "dft", "energy_above_hull_meV_per_atom": 11, "magnetic_order": "antiferromagnetic"}, "notes_on_the_results": {"notes": ["At Sb the calculation gives a contact hyperfine field of zero.", "By Löwdin's projections, Sb's valence shell holds 1.00 s and 1.79 p electrons, of which the p orbital along the axis of Vzz holds 0.58 electrons, and the two across it 0.60 each on average. These counts move charge from anions to cations, so they compare only between sites with like neighbours, and to about 0.03 electron. In our tests an imbalance of under 0.2 electron followed the gradient poorly. In a few test crystals an s electron was worth about −19 mm/s of shift, and a p electron +1."]}, "run_times": {"this_property": ["r²SCAN single point, 2 runs (38 atoms, spin-polarised): 13 s (3×3×3 k-mesh) and 35 s (96 k-points) on 16 vCPUs (AMD EPYC).", "r²SCAN single point with electric field gradients (38 atoms, 96 k-points, spin-polarised): 82 s on 16 vCPUs (AMD EPYC).", "r²SCAN single point (38 atoms, 96 k-points, spin-polarised): 2.0 min on 16 vCPUs (AMD EPYC).", "Together these used 66 vCPU-minutes."]}}